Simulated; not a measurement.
{"formula": "Sc2HgTl", "space_group": "Fm-3m", "property": "orbital make-up of the electronic states", "method": {"name": "r²SCAN, with Löwdin's projections of the states", "program": "our DFT code", "known_error": "In our tests on 61 crystals, our DFT code and VASP agreed within 0.05 eV on a centre and 1 point on a share nine times in ten, but another choice of orbitals often changes a share by 10 to 60% of itself, and typically moves a centre by 0.1 eV, or by 0.3 for an early metal's d and 0.7 for a metal's p."}, "notes": ["Our DFT code projects the states on free atoms' orbitals, made orthogonal by Löwdin's method, and our own script averages over energy, so counts and shares are approximate.", "A shell's centre is the mean energy of the middle 80% of its filled states, over all its element's atoms, and its marks are the means around their 10% and 90% points. Its count includes its share of the bonds, so a formally empty shell has one too.", "Energies are from the Fermi level, and states are counted down to −17 eV. A shell may have gaps between its marks, so its centre is a mean and needn't be a level. Weight in a distant band can pull a mark far out, and the centre too.", "Densities of states are of both spins, and are converged to about 5%, except beside narrow peaks and in dips. Those at the Fermi level are averaged over about 0.1 eV, so beside a steep edge they take in its tail.", "The rest of the states lies in shells that aren't named, such as most elements' outer s, or in no orbital, as between the atoms. Most metals' empty p shells aren't projected on, so their neighbours' counts and shares take in part of that weight.", "The d shell of Sc is wide enough to take in part of the neighbours' states, so its weight in the filled states and at the Fermi level can be too high.", "These states are calculated without spin–orbit coupling, which would split Hg 5d and Tl 6p."], "caution": "The crystal's structure or ground state is in some doubt; see the notes after the results.", "values": {"filled_shells": {"Sc 3d": {"electrons_per_atom": 1.9, "centre_eV": -1.59, "lower_mark_eV": -6.3, "upper_mark_eV": -0.2}, "Hg 5d": {"electrons_per_atom": 9.9, "centre_eV": -7.87, "lower_mark_eV": -8.1, "upper_mark_eV": -7.5}, "Tl 6s": {"electrons_per_atom": 1.5, "centre_eV": -7.3, "lower_mark_eV": -8.7, "upper_mark_eV": -4.4}, "Tl 6p": {"electrons_per_atom": 3.0, "centre_eV": -2.32, "lower_mark_eV": -6.0, "upper_mark_eV": -0.8}}, "states_at_the_fermi_level_per_eV_per_atom": 0.53, "mean_states_per_eV_per_atom_in_ranges_from_the_fermi_level": {"−1.5 to 0 eV": 0.6, "−0.3 to 0 eV": 0.82, "0 to 0.3 eV": 0.45, "0 to 1.5 eV": 1.06}, "shares_at_the_fermi_level_percent": {"Sc 3d": 79, "Tl 6p": 5, "Tl 6s": 1, "Hg 5d": 1, "the rest": 14}, "states_at_the_fermi_level_per_eV_per_atom_of_its_element": {"Sc 3d": 0.84, "Hg 5d": 0.017, "Tl 6s": 0.021, "Tl 6p": 0.098}}, "structure": {"cell": {"a": 7.077}, "sites": [["Sc", "8c", 0.25, 0.25, 0.25], ["Hg", "4a", 0, 0, 0], ["Tl", "4b", 0.5, 0.5, 0.5]], "relaxed_in": "r²SCAN", "starting_structure": "a calculated one from the Materials Project"}, "ground_state": {"method": "r²SCAN", "program": "our DFT code", "energy_above_hull_meV_per_atom": 2, "magnetic_order": "ferromagnetic"}, "notes_on_the_results": {"notes": ["Within 1.5 eV of the Fermi level the density of states, per eV and atom and averaged over about 0.1 eV, is highest (1.84) at +1.15 eV. Within 1.5 eV of the Fermi level it is lowest (0.41) at +0.15 eV.", "The remaining notes are on the crystal's structure and ground state.", "DFT often gives a metal weak moments that the real one lacks, so this one's may not be real.", "Spin–orbit coupling takes the ground state's density of states at the Fermi level from 0.53 to 0.64 per eV per atom."]}, "run_times": {"this_property": ["Our DFT code, r²SCAN single point with density of states (4 atoms, 9×9×9 k-mesh, 16×16×16 k-mesh for the density of states, spin-polarised): 41 s on 4 vCPUs (Intel Xeon)."]}}